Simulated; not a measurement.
{"formula": "MgSiAsP", "space_group": "Cc", "property": "shifts of the vibrations at Γ with pressure", "method": {"name": "harmonic modes at Γ, from force constants by perturbation theory in r²SCAN, in cells with 2% less and more volume, with the shape and atoms relaxed", "program": "The DFT code, with our own scripts for the modes and their slopes", "known_error": "In our tests on 14 insulators without moments, half of 62 measured slopes, all under 10 cm⁻¹ per GPa, were met within 0.4, and nine in ten within 1.1."}, "notes": ["A Grüneisen parameter is −d ln ν/d ln V, and a slope is that times the frequency over the bulk modulus, both at zero pressure and 0 K.", "In our tests, two codes' Grüneisen parameters differed by up to 0.15 for lines above 170 cm⁻¹, and mostly by up to 0.4 for those from 90 to 150, and none under 90 was compared. For a line near 90 cm⁻¹ that pressure softens fast, they were −5.9 and −4.4.", "Polar modes are taken at their transverse frequencies.", "The cell's angles change too, so the axes' changes needn't add up to the volume's.", "The remaining notes are on the crystal's structure and ground state.", "The gap in r²SCAN is typically 20 to 30% too narrow, by our tests."], "values": {"highest_mode_slope_cm-1_per_GPa": 9.0, "highest_mode_gruneisen_parameter": 1.37, "least_gruneisen_parameter_of_modes_from_50_cm-1": -1.2, "modes": [{"frequency_cm-1": 100, "symmetry": "A″", "allowed_in": "Raman and infrared", "gruneisen_parameter": -1.2, "slope_cm-1_per_GPa": -1.7, "kinetic_energy_and_motion": "As 63%, Mg 22%"}, {"frequency_cm-1": 103, "symmetry": "A′", "allowed_in": "Raman and infrared", "gruneisen_parameter": -1.2, "slope_cm-1_per_GPa": -1.8, "kinetic_energy_and_motion": "As 53%, Mg 23%, P 17%"}, {"frequency_cm-1": 149, "symmetry": "A′", "allowed_in": "Raman and infrared", "gruneisen_parameter": -0.3, "slope_cm-1_per_GPa": -0.6, "kinetic_energy_and_motion": "Mg 42%, As 24%, P 22%"}, {"frequency_cm-1": 151, "symmetry": "A″", "allowed_in": "Raman and infrared", "gruneisen_parameter": -0.1, "slope_cm-1_per_GPa": -0.3, "kinetic_energy_and_motion": "As 56%, Mg 23%"}, {"frequency_cm-1": 170, "symmetry": "A″", "allowed_in": "Raman and infrared", "gruneisen_parameter": -0.08, "slope_cm-1_per_GPa": -0.2, "kinetic_energy_and_motion": "Mg 39%, As 24%, P 21%"}, {"frequency_cm-1": 174, "symmetry": "A′", "allowed_in": "Raman and infrared", "gruneisen_parameter": -0.18, "slope_cm-1_per_GPa": -0.4, "kinetic_energy_and_motion": "Si 35%, P 31%, As 27%"}, {"frequency_cm-1": 224, "symmetry": "A″", "allowed_in": "Raman and infrared", "gruneisen_parameter": 0.79, "slope_cm-1_per_GPa": 2.5, "kinetic_energy_and_motion": "P 45%, As 34%, Mg 21%"}, {"frequency_cm-1": 248, "symmetry": "A′", "allowed_in": "Raman and infrared", "gruneisen_parameter": 1.23, "slope_cm-1_per_GPa": 4.3, "kinetic_energy_and_motion": "As 44%, P 30%, Mg 24%"}, {"frequency_cm-1": 272, "symmetry": "A′", "allowed_in": "Raman and infrared", "gruneisen_parameter": 1.31, "slope_cm-1_per_GPa": 5.0, "kinetic_energy_and_motion": "Mg 68%, As 28%"}, {"frequency_cm-1": 280, "symmetry": "A″", "allowed_in": "Raman and infrared", "gruneisen_parameter": 1.46, "slope_cm-1_per_GPa": 5.7, "kinetic_energy_and_motion": "Mg 68%, As 25%"}, {"frequency_cm-1": 294, "symmetry": "A″", "allowed_in": "Raman and infrared", "gruneisen_parameter": 1.09, "slope_cm-1_per_GPa": 4.5, "kinetic_energy_and_motion": "P 37%, As 31%, Si 22%"}, {"frequency_cm-1": 307, "symmetry": "A′", "allowed_in": "Raman and infrared", "gruneisen_parameter": 1.39, "slope_cm-1_per_GPa": 6.0, "kinetic_energy_and_motion": "Mg 54%, P 25%, Si 19%"}, {"frequency_cm-1": 320, "symmetry": "A″", "allowed_in": "Raman and infrared", "gruneisen_parameter": 1.57, "slope_cm-1_per_GPa": 7.1, "kinetic_energy_and_motion": "Mg 54%, P 43%"}, {"frequency_cm-1": 337, "symmetry": "A′", "allowed_in": "Raman and infrared", "gruneisen_parameter": 1.52, "slope_cm-1_per_GPa": 7.2, "kinetic_energy_and_motion": "Mg 49%, P 47%"}, {"frequency_cm-1": 337, "symmetry": "A″", "allowed_in": "Raman and infrared", "gruneisen_parameter": 1.13, "slope_cm-1_per_GPa": 5.3, "kinetic_energy_and_motion": "Mg 43%, P 26%, Si 24%"}, {"frequency_cm-1": 377, "symmetry": "A′", "allowed_in": "Raman and infrared", "gruneisen_parameter": 1.28, "slope_cm-1_per_GPa": 6.8, "kinetic_energy_and_motion": "Si 73%, As 23%; stretches Si–As"}, {"frequency_cm-1": 393, "symmetry": "A″", "allowed_in": "Raman and infrared", "gruneisen_parameter": 0.96, "slope_cm-1_per_GPa": 5.3, "kinetic_energy_and_motion": "Si 88%; stretches Si–As"}, {"frequency_cm-1": 431, "symmetry": "A′", "allowed_in": "Raman and infrared", "gruneisen_parameter": 1.25, "slope_cm-1_per_GPa": 7.5, "kinetic_energy_and_motion": "Si 63%, P 32%; stretches Si–P and Si–As"}, {"frequency_cm-1": 440, "symmetry": "A″", "allowed_in": "Raman and infrared", "gruneisen_parameter": 1.47, "slope_cm-1_per_GPa": 9.1, "kinetic_energy_and_motion": "Si 52%, P 45%; stretches Si–P"}, {"frequency_cm-1": 455, "symmetry": "A″", "allowed_in": "Raman and infrared", "gruneisen_parameter": 1.21, "slope_cm-1_per_GPa": 7.7, "kinetic_energy_and_motion": "Si 59%, P 39%; stretches Si–P"}, {"frequency_cm-1": 470, "symmetry": "A′", "allowed_in": "Raman and infrared", "gruneisen_parameter": 1.37, "slope_cm-1_per_GPa": 9.0, "kinetic_energy_and_motion": "P 50%, Si 50%; stretches Si–P"}], "bulk_modulus_GPa": 71, "percent_change_of_axes_for_1_percent_of_volume": {"a": 0.24, "b": 0.24, "c": 0.4}}, "structure": {"cell": {"a": 8.232, "b": 8.232, "c": 6.594, "beta": 127.78}, "sites": [["Mg", "4a", 0, 0.1317, 0], ["Si", "4a", 0.0118, 0.3802, 0.4996], ["As", "4a", 0.1519, 0.1429, 0.7494], ["P", "4a", 0.1127, 0.3969, 0.2502]], "relaxed_in": "r²SCAN", "starting_structure": "a calculated one from the Open Quantum Materials Database"}, "ground_state": {"method": "r²SCAN", "program": "dft", "energy_above_hull_meV_per_atom": 2, "magnetic_order": "none"}, "notes_on_the_results": {"notes": ["A separate calculation of its harmonic spectrum, by frozen waves, found no imaginary mode at its own wavevectors."]}, "run_times": {"this_property": ["r²SCAN relaxation in a fixed cell, 9 runs (8 atoms, 245 k-points): from 5 s (1 step) to 21 s (4 steps) on 16 vCPUs (AMD EPYC), summing to 1.9 min.", "r²SCAN DFPT Γ-point phonons with their ground state, 3 runs (8 atoms, 80 k-points): 17 to 18 s each on 16 vCPUs (AMD EPYC), summing to 53 s.", "Together these used 44 vCPU-minutes."]}}